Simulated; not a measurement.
{"formula": "Ga3AsS3", "space_group": "Cm", "property": "effective masses", "method": {"name": "r²SCAN without spin–orbit coupling or phonons, as the bare bands' conductivity masses, averaged over each edge's carriers at 300 K", "program": "The DFT code and BoltzTraP2 26.3.1", "known_error": "In our tests against HSE06 with spin–orbit coupling, r²SCAN's mean masses were 8% off for the electrons of 12 semiconductors and 13% off for the holes of nine, which were mostly too light."}, "notes": ["A carrier's mass is the harmonic mean over directions.", "The distance to the next band is the least at one k-point, among the states within 0.1 eV of the edge.", "Coordinates of k are in the reciprocal axes of the conventional cell.", "The remaining notes are on the crystal's structure and ground state.", "The gap in r²SCAN is typically 20 to 30% too narrow, by our tests."], "values": {"electron_mass_mₑ": 0.2, "electron_masses_by_direction_mₑ": {"along b": 0.16, "along c": 0.17, "normal to the bc plane": 0.39}, "electron_density_of_states_mass_mₑ": 0.2, "effective_density_of_conduction_states_at_300_K_per_cm3": 2.3e+18, "conduction_bottom_at": "Γ", "distance_to_the_next_conduction_band_eV": 0.55, "hole_mass_mₑ": 0.69, "hole_masses_by_direction_mₑ": {"along b": 0.27, "at 13° from a": 2.1, "at 13° from the normal to the ab plane": 8.6}, "hole_density_of_states_mass_mₑ": 1.7, "effective_density_of_valence_states_at_300_K_per_cm3": 5.5e+19, "valence_top_at": "zone-boundary point k = (1, 0, 0)", "distance_to_the_next_valence_band_eV": 0.88}, "structure": {"cell": {"a": 12.757, "b": 3.783, "c": 6.638, "beta": 99.28}, "sites": [["Ga", "2a", 0, 0, 0], ["Ga", "2a", 0.2238, 0, 0.7624], ["Ga", "2a", 0.4926, 0, 0.4969], ["As", "2a", 0.418, 0, 0.8096], ["S", "2a", 0.1756, 0, 0.0666], ["S", "2a", 0.6749, 0, 0.5527], ["S", "2a", 0.9311, 0, 0.3077]], "relaxed_in": "r²SCAN", "starting_structure": "a calculated one, made by putting other elements into a structure from the Materials Project or the Crystallography Open Database and relaxing it with the learned potential PET-OMat"}, "ground_state": {"method": "r²SCAN", "program": "dft", "energy_above_hull_meV_per_atom": 22, "magnetic_order": "none"}, "run_times": {"this_property": ["r²SCAN single point with band energies (7 atoms, 72 k-points, bands at 112 k-points): 21 s on 4 vCPUs (AMD EPYC).", "r²SCAN single point with band energies, 4 runs (7 atoms, 72 k-points): from 9 s (bands at 260 k-points) to 11 s (bands at 320 k-points) on 16 vCPUs (AMD EPYC), summing to 39 s.", "BoltzTraP2, band interpolation and Boltzmann transport (7 atoms, 2 bands, 595 irreducible k-points): 7 s on 4 vCPUs (AMD EPYC).", "Together these used 12 vCPU-minutes."]}}